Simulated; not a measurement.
{"formula": "BiInTe3", "space_group": "P2_1/m", "property": "electronic permittivity and Born charges", "method": {"name": "HSE06 perturbation theory, with the ions held, on the structure from r²SCAN+rVV10", "program": "dft", "known_error": "In our tests of HSE06 on 19 crystals without moments, the electronic permittivity was typically 2% from the measured one, and at worst 35% too low."}, "notes": ["The structure's stability wasn't tested in HSE06.", "The remaining notes are on the crystal's structure and ground state.", "The ground state's two gaps alone don't show whether spin–orbit coupling has inverted the bands.", "Without spin–orbit coupling, the gap in r²SCAN+rVV10 of a compound of Pb, Bi or Po can be far wider than the real one, as it is in PbTe and Bi₂Te₃.", "With spin–orbit coupling a gap in r²SCAN+rVV10 is usually too narrow, unless the bands are inverted, so it needn't be nearer the real one than the gap without."], "caution": "Some of these results are doubtful; see the notes after them.", "structure": {"cell": {"a": 8.136, "b": 4.28, "c": 11.215, "beta": 89.6}, "sites": [["Bi", "2e", 0.2075, 0.25, 0.4351], ["In", "2e", 0.4416, 0.25, 0.8756], ["Te", "2e", 0.0151, 0.25, 0.6734], ["Te", "2e", 0.5078, 0.25, 0.6381], ["Te", "2e", 0.7371, 0.25, 0.0193]], "relaxed_in": "r²SCAN+rVV10", "starting_structure": "a calculated one from the Alexandria database"}, "values": {"electronic_permittivity": null, "refractive_index": null, "principal_refractive_indices": null, "birefringence": null, "reflectance_below_the_gap": null, "electronic_polarisability_Å3_per_formula_unit": null, "electronic_permittivity_tensor": null, "born_charges_e": null}, "ground_state": {"method": "r²SCAN+rVV10", "program": "dft", "energy_above_hull_meV_per_atom": 109, "magnetic_order": "none"}, "notes_on_the_results": {"notes": ["The numbers that follow are only as calculated, and are too unsure to count as results. The response to a field didn't converge with the k-points of our usual mesh, and no finer one was run.", "Electronic permittivity ε∞, with the ions held: 9.94 along b, and from 7.97 to 11.75 in the plane of a and c, with a mean of 9.88. Well below the gap and above the vibrations, the mean gives a refractive index of 3.144, and the birefringence is 0.605.", "Born charges in e, as means over directions: Bi +4.49 (principal values +1.36, +4.65 and +7.46), In +2.60 (principal values +1.13, +2.58 and +4.09), Te1 −2.38 (principal values −3.53, −2.72 and −0.88), Te2 −2.76 (principal values −4.09, −2.29 and −1.90), Te3 −1.95 (principal values −2.62, −2.25 and −0.99).", "Where the gap without exact exchange is narrow or closed, as it is here, HSE06's electronic permittivity can be far off.", "Spin–orbit coupling more than halves the gap in r²SCAN+rVV10, so these values, which leave it out, may be far off.", "The remaining notes are on the crystal's structure and ground state.", "Started from a learned potential's guess instead, DFT relaxes the crystal into another form, with space group P2_1/m and 39.40 Å³ per atom, which is 39 meV per atom lower.", "Another structure of this formula, one built by analogy in space group P2_1/m too but with its atoms arranged differently, lies 77 meV per atom below the crystal."]}, "run_times": {"this_property": ["HSE06 single point (10 atoms, 24 k-points): 24 s on 16 vCPUs (AMD EPYC).", "HSE06 DFPT permittivity and Born charges with their ground state (10 atoms, 24 k-points): 15 min on 32 vCPUs (AMD EPYC).", "Together these used 8.2 vCPU-hours."]}}